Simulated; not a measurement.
{"formula": "BaZnAlGe2", "space_group": "I-4m2", "property": "Bader charges", "method": {"name": "r²SCAN, with Bader's analysis of the density", "program": "our DFT code", "known_error": "In our tests on over 100 crystals, our DFT code's and VASP's mean charges of an element differed by 0.01 e in the median, and by about 0.3 e at most, in perchlorates, where our DFT code's match a calculation with all the electrons."}, "notes": ["A Bader charge is not an oxidation state: in a salt it's usually smaller, and in an alloy it also counts how the atoms share the space.", "Our own script averages the atoms' charges, and gives any maximum of the density on a bond between two like atoms of a non-metal or metalloid to those atoms.", "Electrons between the atoms, as in an electride, count as an atom's unless the density has a maximum there."], "values": {"mean_charges_e": {"Ba": 1.28, "Zn": 0.12, "Al": 1.56, "Ge": -1.48}, "mean_basin_volumes_Å3": {"Ba": 27.0, "Zn": 16.8, "Al": 10.4, "Ge": 30.3}}, "structure": {"cell": {"a": 4.231, "c": 12.809}, "sites": [["Ba", "2a", 0, 0, 0], ["Zn", "2c", 0, 0.5, 0.25], ["Al", "2d", 0, 0.5, 0.75], ["Ge", "4e", 0, 0, 0.3671]], "relaxed_in": "r²SCAN", "starting_structure": "a calculated one from the Alexandria database"}, "ground_state": {"method": "r²SCAN", "program": "our DFT code", "energy_above_hull_meV_per_atom": 53, "magnetic_order": "none"}, "run_times": {"this_property": ["Our DFT code, r²SCAN single point with Bader charges (5 atoms, 800 k-points): 19 s on 4 vCPUs (AMD EPYC)."]}}